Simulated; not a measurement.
{"series": "added X (4.1 per nm², or 1/2 for each (1×1) cell of the unreconstructed face), on bare Mo(211)", "what_changes": "the halogen X", "about": "These values are gathered from the members' own records, and the series may have further members that aren't given here. A pair of members is compared in the methods that have both. The methods disagree on it if two put it in opposite orders, each by more than any stated margin, and it's otherwise too close to tell if one is within that margin. Signs are counted likewise. A percentage is null where the mean size is within the margin. Agreement between methods doesn't show that they're right.", "quantities": [{"quantity": "the mean energy of 1/2 X₂(g) → X(surface), in eV", "methods_and_checks": ["r²SCAN+rVV10, on the lowest structures that a search on learned potentials and DFT's relaxations found. A mean or a change counts from the starting surface. RPBE and rev-vdW-DF2 are single points on the r²SCAN+rVV10 structures and lattice, and of those only rev-vdW-DF2 has dispersion. The cell keeps the untreated lattice, so a modified layer can be strained. Energies have no zero-point, thermal or spin–orbit terms, and none is a barrier. Against measurements, r²SCAN+rVV10 overbound atoms on metals by a mean 12% of their bonds (28% for halogens), where RPBE erred by 5%, and its shifts of levels were off by 38%. Both missed our marks."], "members": [{"member": "F", "note": "The added atoms lie on the surface, and break none of its back bonds. Its own record lists a doubt.", "r²SCAN+rVV10": -4.99, "RPBE": -4.42, "rev-vdW-DF2": -4.69}, {"member": "Cl", "note": "The added atoms lie on the surface, and break none of its back bonds. Its own record lists a doubt.", "r²SCAN+rVV10": -3.62, "RPBE": -3.0, "rev-vdW-DF2": -3.34}, {"member": "Br", "note": "The added atoms lie on the surface, and break none of its back bonds. Its own record lists a doubt.", "r²SCAN+rVV10": -3.34, "RPBE": -2.69, "rev-vdW-DF2": -3.06}], "agreement": {"margin": 0.03, "all methods": {"on_each_member's_sign": {"agree": 3, "disagree": 0}, "on_each_pair's_order": {"agree": 3, "disagree": 0}}, "RPBE against r²SCAN+rVV10": {"on_each_member's_sign": {"agree": 3, "disagree": 0}, "on_each_pair's_order": {"agree": 3, "disagree": 0}, "mean_difference": 0.613, "mean_absolute_difference_as_percent_of_the_mean_size": 15.4, "mean_absolute_difference_in_changes_between_members_as_percent_of_their_mean_size": 4.8}, "rev-vdW-DF2 against r²SCAN+rVV10": {"on_each_member's_sign": {"agree": 3, "disagree": 0}, "on_each_pair's_order": {"agree": 3, "disagree": 0}, "mean_difference": 0.287, "mean_absolute_difference_as_percent_of_the_mean_size": 7.2, "mean_absolute_difference_in_changes_between_members_as_percent_of_their_mean_size": 1.2}}}, {"quantity": "the change of the work function, in eV", "methods_and_checks": ["r²SCAN+rVV10, on the lowest structures that a search on learned potentials and DFT's relaxations found. A mean or a change counts from the starting surface. RPBE and rev-vdW-DF2 are single points on the r²SCAN+rVV10 structures and lattice, and of those only rev-vdW-DF2 has dispersion. The cell keeps the untreated lattice, so a modified layer can be strained. Energies have no zero-point, thermal or spin–orbit terms, and none is a barrier. Against measurements, r²SCAN+rVV10 overbound atoms on metals by a mean 12% of their bonds (28% for halogens), where RPBE erred by 5%, and its shifts of levels were off by 38%. Both missed our marks."], "members": [{"member": "F", "note": "Its own record lists a doubt.", "r²SCAN+rVV10": 0.65, "RPBE": 0.67, "rev-vdW-DF2": 0.65}, {"member": "Cl", "note": "Its own record lists a doubt.", "r²SCAN+rVV10": 0.66, "RPBE": 0.73, "rev-vdW-DF2": 0.62}, {"member": "Br", "note": "Its own record lists a doubt.", "r²SCAN+rVV10": 0.51, "RPBE": 0.56, "rev-vdW-DF2": 0.44}], "agreement": {"margin": 0.03, "all methods": {"on_each_member's_sign": {"agree": 3, "disagree": 0}, "on_each_pair's_order": {"agree": 2, "disagree": 0, "too_close_to_tell": 1}}, "RPBE against r²SCAN+rVV10": {"on_each_member's_sign": {"agree": 3, "disagree": 0}, "on_each_pair's_order": {"agree": 2, "disagree": 0, "too_close_to_tell": 1}, "mean_difference": 0.0467, "mean_absolute_difference_as_percent_of_the_mean_size": 7.7, "mean_absolute_difference_in_changes_between_members_as_percent_of_their_mean_size": 33.3}, "rev-vdW-DF2 against r²SCAN+rVV10": {"on_each_member's_sign": {"agree": 3, "disagree": 0}, "on_each_pair's_order": {"agree": 2, "disagree": 0, "too_close_to_tell": 1}, "mean_difference": -0.0367, "mean_absolute_difference_as_percent_of_the_mean_size": 6.0, "mean_absolute_difference_in_changes_between_members_as_percent_of_their_mean_size": 46.7}}}, {"quantity": "the energy to take off Mo(g), in eV", "methods_and_checks": ["r²SCAN+rVV10. Each value is one local removal from the lowest structure that a search found, with ligands from within 5 Å. What stays behind was only relaxed, so a value is an upper bound, and can jump by several eV between members with the atom that was within reach and how well its hole heals. All the methods share those structures, so their agreement doesn't make such a jump a trend in etching. None has been checked against a measurement. RPBE and rev-vdW-DF2 are single points on the r²SCAN+rVV10 structures and lattice, and of those only rev-vdW-DF2 has dispersion. The cell keeps the untreated lattice, so a modified layer can be strained. Energies have no zero-point, thermal or spin–orbit terms, and none is a barrier."], "members": [{"member": "F", "note": "Bonds cut: 5 Mo–Mo and 1 Mo–F. Its own record lists a doubt.", "r²SCAN+rVV10": 7.37, "RPBE": 6.69, "rev-vdW-DF2": 7.97}, {"member": "Cl", "note": "Bonds cut: 5 Mo–Mo and 1 Mo–Cl. Its own record lists a doubt.", "r²SCAN+rVV10": 7.22, "RPBE": 6.78, "rev-vdW-DF2": 7.89}, {"member": "Br", "note": "Bonds cut: 5 Mo–Mo and 1 Mo–Br. Its own record lists a doubt.", "r²SCAN+rVV10": 7.14, "RPBE": 6.73, "rev-vdW-DF2": 7.82}], "agreement": {"margin": 0.03, "all methods": {"on_each_member's_sign": {"agree": 3, "disagree": 0}, "on_each_pair's_order": {"agree": 1, "disagree": 2}}, "RPBE against r²SCAN+rVV10": {"on_each_member's_sign": {"agree": 3, "disagree": 0}, "on_each_pair's_order": {"agree": 1, "disagree": 2}, "mean_difference": -0.51, "mean_absolute_difference_as_percent_of_the_mean_size": 7.0, "mean_absolute_difference_in_changes_between_members_as_percent_of_their_mean_size": 117.4}, "rev-vdW-DF2 against r²SCAN+rVV10": {"on_each_member's_sign": {"agree": 3, "disagree": 0}, "on_each_pair's_order": {"agree": 3, "disagree": 0}, "mean_difference": 0.65, "mean_absolute_difference_as_percent_of_the_mean_size": 9.0, "mean_absolute_difference_in_changes_between_members_as_percent_of_their_mean_size": 34.8}}}]}